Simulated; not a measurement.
{"formula": "PdRhO4", "space_group": "P2_1/c", "property": "Bader charges", "method": {"name": "r²SCAN, with Bader's analysis of the density", "program": "our DFT code", "known_error": "In our tests on over 100 crystals, our DFT code's and VASP's mean charges of an element differed by 0.01 e in the median, and by about 0.3 e at most, in perchlorates, where our DFT code's match a calculation with all the electrons."}, "notes": ["A Bader charge is not an oxidation state: in a salt it's usually smaller, and in an alloy it also counts how the atoms share the space.", "Our own script averages the atoms' charges, and gives any maximum of the density on a bond between two like atoms of a non-metal or metalloid to those atoms.", "Electrons between the atoms, as in an electride, count as an atom's unless the density has a maximum there.", "The remaining notes are on the crystal's structure and ground state.", "Without a U, r²SCAN can turn an insulating oxide or halide with moments into a metal.", "r²SCAN can give a metal moments that are too large, or that the real one lacks, and can choose the wrong order."], "caution": "The crystal's structure or ground state is in some doubt; see the notes after the results.", "values": {"mean_charges_e": {"Pd": 1.56, "Rh": 1.72, "O": -0.82}, "mean_basin_volumes_Å3": {"Pd": 10.9, "Rh": 10.6, "O": 10.2}}, "structure": {"cell": {"a": 5.546, "b": 4.389, "c": 5.552, "beta": 112.6}, "sites": [["Pd", "2a", 0, 0, 0], ["Rh", "2d", 0.5, 0, 0.5], ["O", "4e", 0.1777, 0.2387, 0.3253], ["O", "4e", 0.3342, 0.7293, 0.6677]], "relaxed_in": "r²SCAN", "starting_structure": "a calculated one from the Alexandria database"}, "ground_state": {"method": "r²SCAN", "program": "our DFT code", "energy_above_hull_meV_per_atom": 11, "magnetic_order": "ferromagnetic", "kind_of_order_is_decided_in_this_method": false}, "notes_on_the_results": {"notes": ["The remaining notes are on the crystal's structure and ground state.", "The magnetic order is undecided, since the lowest states are too close to rank with confidence.", "The ground state leaves out spin–orbit coupling, which is strong on Rh, and can change or remove the moments, and with them the order and any gap."]}, "run_times": {"this_property": ["Our DFT code, r²SCAN single point with Bader charges (12 atoms, 768 k-points, spin-polarised): 48 s on 16 vCPUs (AMD EPYC)."]}}